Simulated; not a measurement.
{"formula": "Ba2CaUO6", "space_group": "P2_1/c", "property": "effective masses", "method": {"name": "r²SCAN without spin–orbit coupling or phonons, as the bare bands' conductivity masses, averaged over each edge's carriers at 300 K", "program": "The DFT code and BoltzTraP2 26.3.1"}, "notes": ["A carrier's mass is the harmonic mean over directions.", "The distance to the next band is the least at one k-point, among the states within 0.1 eV of the edge.", "Values are capped at 50 mₑ. A heavier mass is only rough, and the interpolation's noise can make it far too light.", "In reality an actinide's 5f bands are much changed by spin–orbit coupling and by correlation, which are left out, so the figures for any edge that is made of them are only a rough guide.", "Coordinates of k are in the reciprocal axes of the conventional cell.", "The remaining notes are on the crystal's structure and ground state.", "Where empty 5f levels set the gap, that in r²SCAN can be far narrower than a hybrid functional's, and we haven't tested it against measurement.", "With spin–orbit coupling a gap in r²SCAN is usually too narrow, so it needn't be nearer the real one than the gap without."], "caution": "Some of these results are doubtful; see the notes after them.", "structure": {"cell": {"a": 6.17, "b": 6.131, "c": 10.623, "beta": 125.37}, "sites": [["Ba", "4e", 0.2552, 0.0179, 0.7496], ["Ca", "2a", 0, 0, 0], ["U", "2d", 0.5, 0, 0.5], ["O", "4e", 0.1937, 0.012, 0.2649], ["O", "4e", 0.2792, 0.7141, 0.0367], ["O", "4e", 0.3271, 0.2402, 0.0396]], "relaxed_in": "r²SCAN", "starting_structure": "a calculated one from the Materials Project"}, "values": {"electron_mass_mₑ": "over 50", "electron_masses_by_direction_mₑ": {"at 6° from the normal to the bc plane": "over 50", "along b": "over 50", "at 6° from c": "over 50"}, "electron_density_of_states_mass_mₑ": 46, "effective_density_of_conduction_states_at_300_K_per_cm3": 8e+21, "conduction_bottom_at": "zone-boundary point k = (0.5, 0, 0)", "distance_to_the_next_conduction_band_eV": 0.0, "hole_mass_mₑ": 3.0, "hole_masses_by_direction_mₑ": {"at 10° from the normal to the ab plane": 2.5, "along b": 3.3, "at 10° from a": 3.6}, "hole_density_of_states_mass_mₑ": 8.2, "effective_density_of_valence_states_at_300_K_per_cm3": 5.9e+20, "valence_top_at": "Γ", "distance_to_the_next_valence_band_eV": 0.0}, "ground_state": {"method": "r²SCAN", "program": "dft", "energy_above_hull_meV_per_atom": 0, "magnetic_order": "none"}, "notes_on_the_results": {"notes": ["Electrons, whose edge lies at the zone-boundary point k = (0.5, 0, 0): 670 mₑ at 6° from the normal to the bc plane, 1400 along b and 1600 at 6° from c, with a harmonic mean of 1100. Their density-of-states mass, with all bands and valleys, is 46.5 mₑ. At the edge's own wavevector, the next band lies 0.01 eV higher. Among the states within 0.1 eV of the edge, that vertical distance falls to zero.", "With spin–orbit coupling the valence top is at the zone-boundary point k = (0.5, 0.5, −0.5), so the holes' masses may differ from these."], "on_the_method": {"known_error": "We have no test on bands as narrow as its electrons' and holes', whose masses depend strongly on the functional, and whose real carriers often hop as small polarons."}}, "run_times": {"this_property": ["r²SCAN single point with band energies, 6 runs (20 atoms, 36 k-points): from 9 s (bands at 48 k-points) to 35 s (bands at 320 k-points) on 16 vCPUs (AMD EPYC), summing to 2.6 min.", "BoltzTraP2, band interpolation and Boltzmann transport (20 atoms, 10 bands, 650 irreducible k-points): 22 s on 4 vCPUs (AMD EPYC).", "Together these used 44 vCPU-minutes."]}}